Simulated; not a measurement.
{"formula": "LaBi2O4I", "space_group": "P4/mmm", "property": "surface energy and band edges", "of": {"face": "(0 0 1)", "termination": "half a plane of I, with Bi at 2.34 Å beneath it as cut"}, "method": {"name": "r²SCAN on a slab, with HSE06 for the band edges that are marked so", "program": "dft", "known_error": "In our tests on ten faces, ionisation energies were on average 0.4 eV off in HSE06 and 0.8 in r²SCAN, and up to 1.1 and 1.7 too low (MgO), and seven faces' affinities 0.3 and 0.4 eV off on average, and up to 0.9 and 1.2; the surface energy is untested."}, "notes": ["The cut leaves half of one plane on each side, and a face that ends in a whole plane can have very different values.", "The cut breaks 24.9 Bi–I (3.68 Å) bonds per nm², for the two new faces together.", "The slab is bare and stoichiometric. A learned potential (PET-OMat) chose its cut and starting positions, from which r²SCAN relaxed it, with its middle held. A reconstruction may have been missed.", "The remaining notes are on the crystal's structure and ground state.", "The gap in r²SCAN is typically 20 to 30% too narrow, by our tests.", "With spin–orbit coupling a gap in r²SCAN is usually too narrow, so it needn't be nearer the real one than the gap without."], "structure": {"cell": {"a": 4.008, "c": 9.791}, "sites": [["La", "1a", 0, 0, 0], ["Bi", "2h", 0.5, 0.5, 0.2607], ["O", "4i", 0, 0.5, 0.1539], ["I", "1b", 0, 0, 0.5]], "relaxed_in": "r²SCAN", "starting_structure": "a measured one from the Crystallography Open Database", "slab": {"atoms": 48, "thickness_A": 29.4, "surface_cell": {"a": 5.67, "b": 5.67, "gamma": 90.0}}}, "values": {"surface_energy_J_per_m2": 0.28, "ionisation_energy_eV": 6.91, "electron_affinity_eV": 5.32, "ionisation_energy_hse06_eV": 7.25, "electron_affinity_hse06_eV": 5.25, "gap_at_face_eV": 1.59, "tensile_surface_stress_averaged_over_directions_N_per_m": 0.5, "outer_atoms_move_out_from_slab_middle_A": {"I": -0.18}}, "ground_state": {"method": "r²SCAN", "program": "dft", "energy_above_hull_meV_per_atom": 0, "magnetic_order": "none"}, "notes_on_the_results": {"notes": ["The values leave out spin–orbit coupling, which takes the crystal's gap from 1.59 to 1.20 eV, and can move both band edges."]}, "run_times": {"this_property": ["The learned potential PET-OMat, first guess at the structure, which DFT may not use (8 atoms): 9 s on 4 vCPUs (AMD EPYC).", "The learned potential PET-OMat, screening and relaxations of candidate slabs, 2 runs (at most 128 atoms): 75 s (1 face) and 5.6 min (13 faces) on 16 vCPUs (AMD EPYC).", "r²SCAN relaxation in a fixed cell, 4 runs (cell with vacuum): from 15 s (32 atoms, 9 k-points, 5 steps) to 33 s (48 atoms, 8 k-points, 7 steps) on 16 vCPUs (AMD EPYC), summing to 89 s.", "r²SCAN single point, 6 runs: from 8 s (16 atoms, 48 k-points) to 43 s (32 atoms, 10 k-points, cell with vacuum) on 4 vCPUs (AMD EPYC), summing to 2.3 min.", "r²SCAN single point, 2 runs (48 atoms, cell with vacuum): 19 s (16 k-points) and 22 s (10 k-points) on 16 vCPUs (AMD EPYC).", "r²SCAN single point with band energies, 2 runs (48 atoms, cell with vacuum): 36 s (16 k-points, bands at 17 k-points) and 48 s (10 k-points, bands at 21 k-points) on 16 vCPUs (AMD EPYC).", "r²SCAN single point with band energies, 2 runs (8 atoms, bands at 1 k-point): 6 s (75 k-points) and 7 s (64 k-points) on 4 vCPUs (AMD EPYC).", "HSE06 single point (8 atoms, 64 k-points): 13 s on 16 vCPUs (AMD EPYC).", "HSE06 single point, 2 runs (32 atoms, cell with vacuum): 32 s (3 k-points) and 38 s (9 k-points) on 16 vCPUs (AMD EPYC).", "Together these used 3.3 vCPU-hours.", "These runs were for 2 cuts of its faces together."]}}